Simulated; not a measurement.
{"formula": "TiAs2O7", "space_group": "C2/c", "property": "band gap under pressure", "method": {"name": "r²SCAN, from cells of slightly less and more volume with the shape and atoms relaxed, at 0 K", "program": "dft", "known_error": "In our tests of r²SCAN on nine mostly stiff crystals without moments, the gap's dE/d ln V was on average 1.0 eV from the measured one and its dE/dP 7 meV per GPa, though a soft crystal's error per GPa can be many times that."}, "notes": ["The remaining notes are on the crystal's structure and ground state.", "In a wide-gap oxide of Ti, V, Nb, Ta, Mo or W, the gap in r²SCAN is typically 0 to 15% below the measured edge of absorption, by our tests."], "caution": "Some of these results are doubtful; see the notes after them.", "values": {"gap_slope_with_pressure_meV_per_GPa": null, "gap_slope_with_log_volume_eV": null, "least_direct_gap_slope_with_log_volume_eV": null, "hydrostatic_bulk_modulus_GPa": 87.8}, "structure": {"cell": {"a": 6.903, "b": 7.973, "c": 9.459, "beta": 103.96}, "sites": [["Ti", "4a", 0, 0, 0], ["As", "8f", 0.1945, 0.3664, 0.1988], ["O", "4e", 0, 0.4716, 0.25], ["O", "8f", 0.1059, 0.1817, 0.13], ["O", "8f", 0.1296, 0.1607, 0.6466], ["O", "8f", 0.2408, 0.0086, 0.9228]], "relaxed_in": "r²SCAN", "starting_structure": "a measured one from the Crystallography Open Database"}, "ground_state": {"method": "r²SCAN", "program": "dft", "energy_above_hull_meV_per_atom": 0, "band_gap_eV": 3.28, "magnetic_order": "none"}, "notes_on_the_results": {"notes": ["With 2% less and more volume (steps of 0.02 in ln V), and the shape and atoms relaxed, the pressure changes by +1.79 and −1.72 GPa, which is a bulk modulus of 87.8 GPa. Each 1% of volume changes a by 0.40%, b by 0.44% and c by 0.12%, and the angles too.", "The r²SCAN gap changes by +49 meV when squeezed and by −60 meV when stretched. Those make no single slope. The squeezed side alone gives a dE/d ln V of −2.45 eV and the stretched side −2.98, and neither counts as a result.", "The least direct gap changes by +54 meV when squeezed and by −68 meV when stretched. Those make no single slope. The squeezed side alone gives a dE/d ln V of −2.71 eV and the stretched side −3.40, and neither counts as a result."]}, "run_times": {"this_property": ["r²SCAN relaxation in a fixed cell, 7 runs (20 atoms, 144 k-points): from 12 s (2 steps) to 20 s (5 steps) on 16 vCPUs (AMD EPYC), summing to 1.8 min.", "r²SCAN single point with band energies, 3 runs (20 atoms, 45 k-points): from 6 s (bands at 55 k-points) to 12 s (bands at 59 k-points) on 16 vCPUs (AMD EPYC), summing to 25 s.", "Together these used 36 vCPU-minutes."]}}